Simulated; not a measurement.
{"formula": "HfTiBiP", "space_group": "P-3m1", "property": "optical response and colour of a metal", "method": {"name": "r²SCAN", "program": "dft", "known_error": "In our tests on 21 metals, its reflectance near 633 nm missed the measured one by 4 percentage points in the median, but by 19 to 28 in copper, TiN and AuAl₂, and in an earlier test by 38 in VN."}, "notes": ["The spectrum is that of independent particles, without local fields or spin–orbit coupling. The free electrons' damping isn't calculated, but taken as 0.1 eV. The transitions between bands are smeared by 0.1 eV, and their lifetimes, which would smooth peaks and dips, are left out.", "A reflectance is a flat surface's at normal incidence, and the colour is that of its mirror reflection in daylight. They and ε are means over polarisations. The film is free-standing and has that mean ε, and the sunlight is AM1.5G. The sphere is far smaller than the wavelength, and a value for a range is a mean over photon energy. The dip is the lowest clear local minimum from 390 to 750 nm, and its place is only rough.", "The lowest plasmon is taken as the first energy at which ε₁ rises through zero with an ε₂ under 2, or under 5 if that zero is sharp. The strongest peak of energy loss can lie far higher. Over 8 eV ε₁ often grazes zero, so the plasmon can be many eV wide, and another zero could have counted. Its energy hasn't been tested against measurement."], "values": {"unscreened_plasma_energy_of_free_electrons_eV": 2.32, "least_unscreened_plasma_energy_over_polarisations_eV": 2.14, "polarisation_of_plasmon_and_onset": "across c", "lowest_plasmon_eV": 18.36, "interband_onset_eV": null, "reflectance_percent": {"450 nm": 47, "550 nm": 46, "633 nm": 49, "650 nm": 50}, "permittivity_at_633_nm": {"ε1": 3.1, "ε2": 17}, "dip_in_reflectance": {"wavelength_nm": 560, "reflectance_percent": 45}, "interband_ε2": {"0.5 eV": 60, "0.75 eV": 47, "1 eV": 34, "1.25 eV": 27, "1.5 eV": 22, "2 eV": 17, "3 eV": 18, "5 eV": 8.6}, "colour_CIELAB": {"L*": 74, "a*": 2, "b*": -1, "C*": 2}, "sunlight_absorbed_by_an_opaque_piece_percent": 47, "daylight_through_a_10_nm_film_percent": 27, "width_of_hyperbolic_range_eV": 0.0, "absorption_of_a_small_sphere_in_water_um2_per_um3": {"400 to 700 nm": 12, "700 to 1350 nm": 5.2}, "mean_interband_ε2_from_800_to_2500_nm": 36}, "structure": {"cell": {"a": 3.755, "c": 13.125}, "sites": [["Hf", "2d", "1/3", "2/3", 0.1026], ["Ti", "2d", "1/3", "2/3", 0.4088], ["Bi", "2d", "1/3", "2/3", 0.7383], ["P", "1a", 0, 0, 0], ["P", "1b", 0, 0, 0.5]], "relaxed_in": "r²SCAN", "starting_structure": "a calculated one from the Open Quantum Materials Database"}, "ground_state": {"method": "r²SCAN", "program": "dft", "energy_above_hull_meV_per_atom": 35, "magnetic_order": "none"}, "notes_on_the_results": {"notes": ["The free electrons' plasma energy is 2.32 eV (2.4 across c and 2.1 along c). The plasmon is given for light polarised across c, where the crystal conducts best. That polarisation's ε₁ first rises through zero at 0.39 eV, but with an ε₂ of 74 that is too damped to count as a plasmon. The lowest zero that is sharp, or has little loss, is the plasmon at 18.36 eV.", "For light polarised across c, the ε₂ of the transitions between bands is already over 1 at 0.3 eV, the lowest energy that is looked at, so no onset is given. A clear window, in which it stays under 1 just above the plasmon, is looked for only where the plasmon lies under 5 eV.", "At 633 nm, depending on the polarisation, it reflects 48% across c and 51% along c, a contrast of 3 points.", "The absorption of a small sphere of it in water has no strong, clear peak between 0.5 and 5 eV, but rises to 58 μm² per μm³ by 5 eV. The sphere's plasmon needs ε₁ near −3.5 and a small ε₂.", "From 4.02 eV to 4.52 eV, ε₁ is negative for one polarisation and positive for another, and that is the widest of several such stretches. But to count as hyperbolic it has to be larger in size than ε₂ in both, and no such range is 0.05 eV wide. Within that stretch it comes nearest at 4.24 eV, where ε is −3.0 + 11i across c and 0.46 + 13i along c."]}, "run_times": {"this_property": ["r²SCAN single point with independent-particle optics (8 atoms, 576 k-points, 126 bands, k·p interpolation between the k-points): 67 s on 4 vCPUs (AMD EPYC)."]}}